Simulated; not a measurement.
{"series": "Single H atoms in oxygen vacancies in amorphous In–W oxide (In:W = 14:1)", "what_changes": "the site, named by the metals about the O that was taken out", "about": "These values are gathered from the members' own records, and the series may have further members that aren't given here. A pair of members is compared in the methods that have both. The methods disagree on it if two put it in opposite orders, each by more than any stated margin, and it's otherwise too close to tell if one is within that margin. Signs are counted likewise. A percentage is null where the mean size is within the margin. Agreement between methods doesn't show that they're right.", "quantities": [{"quantity": "the level (+1/−1) from the conduction edge, in eV", "methods_and_checks": ["Plane-wave PAW DFT, in periodic amorphous cells of 52 to 72 metal atoms that a learned potential quenched and r²SCAN relaxed. r²SCAN found the structures, and the hybrids are single points there. DD-PBE0 has 1/ε∞ of exact exchange, and HISS is a double range-separated hybrid. \"HSE06, relaxed\" is no single point, but has each structure converged again in HSE06. At each charge DFT relaxed starting structures about the site, and for a full shell that stayed there a learned potential proposed more. The lowest form at the site was taken, which needn't be the lowest in the cell. Where hops were searched, it then settled, step by step, into any lower minimum that it reaches with its electrons kept, either over less than 0.2 eV or, if that minimum is no hop away, by a way no higher than its lowest hop. Values are for the settled form unless they say otherwise. No search was made for single electrons on one or two W ions, which r²SCAN may not hold. Only forms with the H on metal were searched, and a hydroxyl beside trapped electrons may lie lower, as one did by 1.1 eV in r²SCAN in a cell of amorphous SnO₂. Further electrons count as the defect's if a metal within 4.2 Å of the H has a good share of them, so their trap may be a new bond beside it. Some starts at −1 moved metals, an O or the H by 1 to 3 Å to make room for one, and how fast such a form arises is unknown. The learned potential followed up only the first round of those starts, and only where that gave a new or lower form. A formation energy has the Fermi level at the conduction edge, counts O from ½O₂ and H from ½H₂ at rest, and has Kumagai and Oba's correction for a charge's images. A level (q/q′) is the Fermi level at which those charges tie. Levels are counted from the same method's conduction edge in the perfect cell, with its atoms at rest, so a negative one is in the gap and a positive one in the band. A site that has no such form, as one that traps nothing, has no value. A random sample of defects was repeated, across some tens of amorphous oxides of In or Sn with various other cations. From each method's conduction edge, 136 levels lay on average 0.53 eV higher in r²SCAN than in the RPA with G₀W₀'s edge, and 0.38 higher in HSE06 (20 and 14% of G₀W₀'s gap). DD-PBE0's and HISS's differed from the RPA's by 2 and 4% of it (root mean squares), though their gaps are 19 and 23% wider. None of those was a one-electron level, or that of a hydroxyl's own search. Shallow forms may ionise in a larger cell. Nothing that this method gives for defects in this film has been checked against measurements. Against six measured amorphous oxides with Sn or Mg, HSE06's gaps were on average 31% too narrow, and HISS's and DD-PBE0's 12 and 15% off (root mean squares). What follows is of the same method in oxides of In, Ga and Zn alone. We found no measured thermodynamic level or formation energy of this defect in an amorphous film, so those and their trends with composition are unchecked. In crystalline ZnO, r²SCAN makes H on an O site a shallow donor, as is observed. Five of hydrogen's harmonic wavenumbers in crystalline ZnO and In₂O₃ were 5.3% from measured ones in r²SCAN (root mean square, with the stretches' anharmonicity taken out), which just misses our bar of 5%. This defect's two were 8% low and 5% high. HSE06's gap of amorphous InGaZnO₄ is 21% under measured ones, and DD-PBE0's and HISS's are 8 to 9% over."], "members": [{"member": "cell 1, site 107 (W3)", "note": "Its trapped form is shallow in r²SCAN.", "r²SCAN": 1.69, "HSE06": 1.54, "DD-PBE0": 1.27, "HISS": 1.24, "HSE06, relaxed": 1.5}, {"member": "cell 1, site 88 (In3)", "note": "Its trapped form is shallow in r²SCAN.", "r²SCAN": 1.02, "HSE06": 0.84, "DD-PBE0": 0.57, "HISS": 0.47, "HSE06, relaxed": 0.81}, {"member": "cell 2, site 102 (In4)", "note": "Its trapped form is shallow in r²SCAN.", "r²SCAN": 1.1, "HSE06": 1.0, "DD-PBE0": 0.72, "HISS": 0.76, "HSE06, relaxed": 0.96}, {"member": "cell 2, site 130 (In4)", "note": "Its trapped form is shallow in r²SCAN.", "r²SCAN": 1.55, "HSE06": 1.34, "DD-PBE0": 1.07, "HISS": 1.04, "HSE06, relaxed": 1.3}, {"member": "cell 3, site 133 (In4)", "r²SCAN": 0.83, "HSE06": 0.63, "DD-PBE0": 0.35, "HSE06, relaxed": 0.57}, {"member": "cell 3, site 94 (InW)", "note": "Its defect led to a lower form of the cell. Its trapped form is shallow in r²SCAN.", "r²SCAN": 1.27, "HSE06": 1.03, "DD-PBE0": 0.76, "HISS": 0.64, "HSE06, relaxed": 0.99}, {"member": "cell 4, site 150 (In4)", "note": "Its trapped form is shallow in r²SCAN.", "r²SCAN": 1.05, "HSE06": 0.99, "DD-PBE0": 0.7, "HISS": 0.83, "HSE06, relaxed": 0.93}, {"member": "cell 4, site 154 (In2W)", "r²SCAN": 1.77, "HSE06": 1.61, "DD-PBE0": 1.34, "HISS": 1.37, "HSE06, relaxed": 1.55}, {"member": "cell 5, site 85 (In4)", "note": "Its trapped form is shallow in r²SCAN.", "r²SCAN": 1.05, "HSE06": 0.88, "DD-PBE0": 0.61, "HISS": 0.56, "HSE06, relaxed": 0.83}, {"member": "cell 5, site 91 (In4)", "note": "Its trapped form is shallow in r²SCAN.", "r²SCAN": 1.0, "HSE06": 0.85, "DD-PBE0": 0.57, "HISS": 0.5}, {"member": "cell 6, site 119 (In2W)", "r²SCAN": 1.68, "HSE06": 1.44, "DD-PBE0": 1.17, "HISS": 1.07, "HSE06, relaxed": 1.37}, {"member": "cell 6, site 130 (In3)", "r²SCAN": 1.06, "HSE06": 0.83, "DD-PBE0": 0.56, "HISS": 0.46, "HSE06, relaxed": 0.76}]}, {"quantity": "the level (+1/−1) from the conduction edge once each charge has made the most downhill of its lowest few hops, if any, in eV", "methods_and_checks": ["Plane-wave PAW DFT, in periodic amorphous cells of 52 to 72 metal atoms that a learned potential quenched and r²SCAN relaxed. r²SCAN found the structures, and the hybrids are single points there. DD-PBE0 has 1/ε∞ of exact exchange, and HISS is a double range-separated hybrid. \"HSE06, relaxed\" is no single point, but has each structure converged again in HSE06. At each charge DFT relaxed starting structures about the site, and for a full shell that stayed there a learned potential proposed more. The lowest form at the site was taken, which needn't be the lowest in the cell. Where hops were searched, it then settled, step by step, into any lower minimum that it reaches with its electrons kept, either over less than 0.2 eV or, if that minimum is no hop away, by a way no higher than its lowest hop. Values are for the settled form unless they say otherwise. No search was made for single electrons on one or two W ions, which r²SCAN may not hold. Only forms with the H on metal were searched, and a hydroxyl beside trapped electrons may lie lower, as one did by 1.1 eV in r²SCAN in a cell of amorphous SnO₂. Further electrons count as the defect's if a metal within 4.2 Å of the H has a good share of them, so their trap may be a new bond beside it. Some starts at −1 moved metals, an O or the H by 1 to 3 Å to make room for one, and how fast such a form arises is unknown. The learned potential followed up only the first round of those starts, and only where that gave a new or lower form. A formation energy has the Fermi level at the conduction edge, counts O from ½O₂ and H from ½H₂ at rest, and has Kumagai and Oba's correction for a charge's images. A level (q/q′) is the Fermi level at which those charges tie. Levels are counted from the same method's conduction edge in the perfect cell, with its atoms at rest, so a negative one is in the gap and a positive one in the band. A site that has no such form, as one that traps nothing, has no value. A random sample of defects was repeated, across some tens of amorphous oxides of In or Sn with various other cations. From each method's conduction edge, 136 levels lay on average 0.53 eV higher in r²SCAN than in the RPA with G₀W₀'s edge, and 0.38 higher in HSE06 (20 and 14% of G₀W₀'s gap). DD-PBE0's and HISS's differed from the RPA's by 2 and 4% of it (root mean squares), though their gaps are 19 and 23% wider. None of those was a one-electron level, or that of a hydroxyl's own search. Shallow forms may ionise in a larger cell. Nothing that this method gives for defects in this film has been checked against measurements. Against six measured amorphous oxides with Sn or Mg, HSE06's gaps were on average 31% too narrow, and HISS's and DD-PBE0's 12 and 15% off (root mean squares). What follows is of the same method in oxides of In, Ga and Zn alone. We found no measured thermodynamic level or formation energy of this defect in an amorphous film, so those and their trends with composition are unchecked. In crystalline ZnO, r²SCAN makes H on an O site a shallow donor, as is observed. Five of hydrogen's harmonic wavenumbers in crystalline ZnO and In₂O₃ were 5.3% from measured ones in r²SCAN (root mean square, with the stretches' anharmonicity taken out), which just misses our bar of 5%. This defect's two were 8% low and 5% high. HSE06's gap of amorphous InGaZnO₄ is 21% under measured ones, and DD-PBE0's and HISS's are 8 to 9% over."], "members": [{"member": "cell 1, site 107 (W3)", "note": "Its trapped form is shallow in r²SCAN.", "r²SCAN": 1.69, "HSE06": 1.54, "DD-PBE0": 1.27, "HISS": 1.24, "HSE06, relaxed": 1.5}, {"member": "cell 1, site 88 (In3)", "note": "Its trapped form is shallow in r²SCAN.", "r²SCAN": 1.02, "HSE06": 0.84, "DD-PBE0": 0.57, "HISS": 0.47, "HSE06, relaxed": 0.81}, {"member": "cell 2, site 102 (In4)", "note": "Its trapped form is shallow in r²SCAN.", "r²SCAN": 1.21, "HSE06": 1.18, "DD-PBE0": 0.9, "HISS": 0.86, "HSE06, relaxed": 1.13}, {"member": "cell 2, site 130 (In4)", "note": "Its trapped form is shallow in r²SCAN.", "r²SCAN": 1.55, "HSE06": 1.34, "DD-PBE0": 1.07, "HISS": 1.04, "HSE06, relaxed": 1.3}, {"member": "cell 3, site 133 (In4)", "r²SCAN": 0.91, "HSE06": 0.77, "DD-PBE0": 0.5, "HSE06, relaxed": 0.71}, {"member": "cell 3, site 94 (InW)", "note": "Its defect led to a lower form of the cell. Its trapped form is shallow in r²SCAN.", "r²SCAN": 1.27, "HSE06": 1.03, "DD-PBE0": 0.76, "HISS": 0.64, "HSE06, relaxed": 0.99}, {"member": "cell 4, site 150 (In4)", "note": "Its trapped form is shallow in r²SCAN.", "r²SCAN": 1.38, "HSE06": 1.31, "DD-PBE0": 1.03, "HISS": 1.16, "HSE06, relaxed": 1.28}, {"member": "cell 4, site 154 (In2W)", "r²SCAN": 1.77, "HSE06": 1.61, "DD-PBE0": 1.34, "HISS": 1.37, "HSE06, relaxed": 1.55}, {"member": "cell 5, site 85 (In4)", "note": "Its trapped form is shallow in r²SCAN.", "r²SCAN": 1.21, "HSE06": 1.17, "DD-PBE0": 0.89, "HISS": 0.85, "HSE06, relaxed": 1.13}, {"member": "cell 5, site 91 (In4)", "note": "Its trapped form is shallow in r²SCAN.", "r²SCAN": 1.0, "HSE06": 0.85, "DD-PBE0": 0.57, "HISS": 0.5}, {"member": "cell 6, site 119 (In2W)", "r²SCAN": 1.68, "HSE06": 1.44, "DD-PBE0": 1.17, "HISS": 1.07, "HSE06, relaxed": 1.37}, {"member": "cell 6, site 130 (In3)", "r²SCAN": 1.39, "HSE06": 1.12, "DD-PBE0": 0.85}]}, {"quantity": "the formation energy at charge +1, in eV", "methods_and_checks": ["Plane-wave PAW DFT, in periodic amorphous cells of 52 to 72 metal atoms that a learned potential quenched and r²SCAN relaxed. r²SCAN found the structures, and the hybrids are single points there. DD-PBE0 has 1/ε∞ of exact exchange, and HISS is a double range-separated hybrid. \"HSE06, relaxed\" is no single point, but has each structure converged again in HSE06. At each charge DFT relaxed starting structures about the site, and for a full shell that stayed there a learned potential proposed more. The lowest form at the site was taken, which needn't be the lowest in the cell. Where hops were searched, it then settled, step by step, into any lower minimum that it reaches with its electrons kept, either over less than 0.2 eV or, if that minimum is no hop away, by a way no higher than its lowest hop. Values are for the settled form unless they say otherwise. No search was made for single electrons on one or two W ions, which r²SCAN may not hold. Only forms with the H on metal were searched, and a hydroxyl beside trapped electrons may lie lower, as one did by 1.1 eV in r²SCAN in a cell of amorphous SnO₂. Further electrons count as the defect's if a metal within 4.2 Å of the H has a good share of them, so their trap may be a new bond beside it. Some starts at −1 moved metals, an O or the H by 1 to 3 Å to make room for one, and how fast such a form arises is unknown. The learned potential followed up only the first round of those starts, and only where that gave a new or lower form. A formation energy has the Fermi level at the conduction edge, counts O from ½O₂ and H from ½H₂ at rest, and has Kumagai and Oba's correction for a charge's images. A level (q/q′) is the Fermi level at which those charges tie. Levels are counted from the same method's conduction edge in the perfect cell, with its atoms at rest, so a negative one is in the gap and a positive one in the band. A site that has no such form, as one that traps nothing, has no value. A random sample of defects was repeated, across some tens of amorphous oxides of In or Sn with various other cations. From each method's conduction edge, 136 levels lay on average 0.53 eV higher in r²SCAN than in the RPA with G₀W₀'s edge, and 0.38 higher in HSE06 (20 and 14% of G₀W₀'s gap). DD-PBE0's and HISS's differed from the RPA's by 2 and 4% of it (root mean squares), though their gaps are 19 and 23% wider. None of those was a one-electron level, or that of a hydroxyl's own search. Shallow forms may ionise in a larger cell. Nothing that this method gives for defects in this film has been checked against measurements. Against six measured amorphous oxides with Sn or Mg, HSE06's gaps were on average 31% too narrow, and HISS's and DD-PBE0's 12 and 15% off (root mean squares). What follows is of the same method in oxides of In, Ga and Zn alone. We found no measured thermodynamic level or formation energy of this defect in an amorphous film, so those and their trends with composition are unchecked. In crystalline ZnO, r²SCAN makes H on an O site a shallow donor, as is observed. Five of hydrogen's harmonic wavenumbers in crystalline ZnO and In₂O₃ were 5.3% from measured ones in r²SCAN (root mean square, with the stretches' anharmonicity taken out), which just misses our bar of 5%. This defect's two were 8% low and 5% high. HSE06's gap of amorphous InGaZnO₄ is 21% under measured ones, and DD-PBE0's and HISS's are 8 to 9% over."], "members": [{"member": "cell 1, site 107 (W3)", "r²SCAN": 3.11, "HSE06": 3.08, "DD-PBE0": 3.36, "HISS": 3.77, "HSE06, relaxed": 3.04}, {"member": "cell 1, site 88 (In3)", "r²SCAN": 2.4, "HSE06": 2.32, "DD-PBE0": 2.6, "HISS": 2.93, "HSE06, relaxed": 2.33}, {"member": "cell 2, site 102 (In4)", "r²SCAN": 2.66, "HSE06": 2.52, "DD-PBE0": 2.8, "HISS": 3.1, "HSE06, relaxed": 2.54}, {"member": "cell 2, site 130 (In4)", "r²SCAN": 1.98, "HSE06": 1.88, "DD-PBE0": 2.17, "HISS": 2.44, "HSE06, relaxed": 1.92}, {"member": "cell 3, site 133 (In4)", "r²SCAN": 3.11, "HSE06": 3.1, "DD-PBE0": 3.38, "HISS": 3.8, "HSE06, relaxed": 3.14}, {"member": "cell 3, site 94 (InW)", "note": "Its own metals are In4. Its defect led to a lower form of the cell.", "r²SCAN": 2.42, "HSE06": 2.28, "DD-PBE0": 2.56, "HISS": 2.82, "HSE06, relaxed": 2.31}, {"member": "cell 4, site 150 (In4)", "r²SCAN": 2.82, "HSE06": 2.78, "DD-PBE0": 3.06, "HISS": 3.42, "HSE06, relaxed": 2.83}, {"member": "cell 4, site 154 (In2W)", "r²SCAN": 2.87, "HSE06": 2.85, "DD-PBE0": 3.12, "HISS": 3.53, "HSE06, relaxed": 2.89}, {"member": "cell 5, site 85 (In4)", "r²SCAN": 2.8, "HSE06": 2.67, "DD-PBE0": 2.95, "HISS": 3.26, "HSE06, relaxed": 2.71}, {"member": "cell 5, site 91 (In4)", "note": "Its own metals are In4W.", "r²SCAN": 2.5, "HSE06": 2.34, "DD-PBE0": 2.62, "HISS": 2.87}, {"member": "cell 6, site 119 (In2W)", "r²SCAN": 3.02, "HSE06": 2.92, "DD-PBE0": 3.2, "HISS": 3.51, "HSE06, relaxed": 3.01}, {"member": "cell 6, site 130 (In3)", "r²SCAN": 2.68, "HSE06": 2.59, "DD-PBE0": 2.87, "HISS": 3.18, "HSE06, relaxed": 2.7}], "agreement": {"margin": 0.05, "all methods": {"on_each_member's_sign": {"agree": 12, "disagree": 0}, "on_each_pair's_order": {"agree": 56, "disagree": 1, "too_close_to_tell": 9}}, "HSE06 against r²SCAN": {"on_each_member's_sign": {"agree": 12, "disagree": 0}, "on_each_pair's_order": {"agree": 60, "disagree": 0, "too_close_to_tell": 6}, "mean_difference": -0.0867, "mean_absolute_difference_as_percent_of_the_mean_size": 3.2, "mean_absolute_difference_in_changes_between_members_as_percent_of_their_mean_size": 15.8}, "DD-PBE0 against r²SCAN": {"on_each_member's_sign": {"agree": 12, "disagree": 0}, "on_each_pair's_order": {"agree": 60, "disagree": 0, "too_close_to_tell": 6}, "mean_difference": 0.193, "mean_absolute_difference_as_percent_of_the_mean_size": 7.2, "mean_absolute_difference_in_changes_between_members_as_percent_of_their_mean_size": 15.4}, "HISS against r²SCAN": {"on_each_member's_sign": {"agree": 12, "disagree": 0}, "on_each_pair's_order": {"agree": 58, "disagree": 1, "too_close_to_tell": 7}, "mean_difference": 0.522, "mean_absolute_difference_as_percent_of_the_mean_size": 19.3, "mean_absolute_difference_in_changes_between_members_as_percent_of_their_mean_size": 32.7}, "HSE06, relaxed against r²SCAN": {"on_each_member's_sign": {"agree": 11, "disagree": 0}, "on_each_pair's_order": {"agree": 48, "disagree": 0, "too_close_to_tell": 7}, "mean_difference": -0.0409, "mean_absolute_difference_as_percent_of_the_mean_size": 2.0, "mean_absolute_difference_in_changes_between_members_as_percent_of_their_mean_size": 16.8}}}, {"quantity": "the formation energy at charge −1, in eV", "methods_and_checks": ["Plane-wave PAW DFT, in periodic amorphous cells of 52 to 72 metal atoms that a learned potential quenched and r²SCAN relaxed. r²SCAN found the structures, and the hybrids are single points there. DD-PBE0 has 1/ε∞ of exact exchange, and HISS is a double range-separated hybrid. \"HSE06, relaxed\" is no single point, but has each structure converged again in HSE06. At each charge DFT relaxed starting structures about the site, and for a full shell that stayed there a learned potential proposed more. The lowest form at the site was taken, which needn't be the lowest in the cell. Where hops were searched, it then settled, step by step, into any lower minimum that it reaches with its electrons kept, either over less than 0.2 eV or, if that minimum is no hop away, by a way no higher than its lowest hop. Values are for the settled form unless they say otherwise. No search was made for single electrons on one or two W ions, which r²SCAN may not hold. Only forms with the H on metal were searched, and a hydroxyl beside trapped electrons may lie lower, as one did by 1.1 eV in r²SCAN in a cell of amorphous SnO₂. Further electrons count as the defect's if a metal within 4.2 Å of the H has a good share of them, so their trap may be a new bond beside it. Some starts at −1 moved metals, an O or the H by 1 to 3 Å to make room for one, and how fast such a form arises is unknown. The learned potential followed up only the first round of those starts, and only where that gave a new or lower form. A formation energy has the Fermi level at the conduction edge, counts O from ½O₂ and H from ½H₂ at rest, and has Kumagai and Oba's correction for a charge's images. A level (q/q′) is the Fermi level at which those charges tie. Levels are counted from the same method's conduction edge in the perfect cell, with its atoms at rest, so a negative one is in the gap and a positive one in the band. A site that has no such form, as one that traps nothing, has no value. A random sample of defects was repeated, across some tens of amorphous oxides of In or Sn with various other cations. From each method's conduction edge, 136 levels lay on average 0.53 eV higher in r²SCAN than in the RPA with G₀W₀'s edge, and 0.38 higher in HSE06 (20 and 14% of G₀W₀'s gap). DD-PBE0's and HISS's differed from the RPA's by 2 and 4% of it (root mean squares), though their gaps are 19 and 23% wider. None of those was a one-electron level, or that of a hydroxyl's own search. Shallow forms may ionise in a larger cell. Nothing that this method gives for defects in this film has been checked against measurements. Against six measured amorphous oxides with Sn or Mg, HSE06's gaps were on average 31% too narrow, and HISS's and DD-PBE0's 12 and 15% off (root mean squares). What follows is of the same method in oxides of In, Ga and Zn alone. We found no measured thermodynamic level or formation energy of this defect in an amorphous film, so those and their trends with composition are unchecked. In crystalline ZnO, r²SCAN makes H on an O site a shallow donor, as is observed. Five of hydrogen's harmonic wavenumbers in crystalline ZnO and In₂O₃ were 5.3% from measured ones in r²SCAN (root mean square, with the stretches' anharmonicity taken out), which just misses our bar of 5%. This defect's two were 8% low and 5% high. HSE06's gap of amorphous InGaZnO₄ is 21% under measured ones, and DD-PBE0's and HISS's are 8 to 9% over."], "members": [{"member": "cell 1, site 107 (W3)", "note": "Its trapped form is shallow in r²SCAN.", "r²SCAN": 6.49, "HSE06": 6.16, "DD-PBE0": 5.9, "HISS": 6.25, "HSE06, relaxed": 6.05}, {"member": "cell 1, site 88 (In3)", "note": "Its trapped form is shallow in r²SCAN.", "r²SCAN": 4.44, "HSE06": 3.99, "DD-PBE0": 3.73, "HISS": 3.87, "HSE06, relaxed": 3.95}, {"member": "cell 2, site 102 (In4)", "note": "Its trapped form is shallow in r²SCAN.", "r²SCAN": 4.86, "HSE06": 4.51, "DD-PBE0": 4.24, "HISS": 4.62, "HSE06, relaxed": 4.47}, {"member": "cell 2, site 130 (In4)", "note": "Its trapped form is shallow in r²SCAN.", "r²SCAN": 5.08, "HSE06": 4.57, "DD-PBE0": 4.31, "HISS": 4.51, "HSE06, relaxed": 4.52}, {"member": "cell 3, site 133 (In4)", "r²SCAN": 4.76, "HSE06": 4.36, "DD-PBE0": 4.09, "HISS": 4.32, "HSE06, relaxed": 4.29}, {"member": "cell 3, site 94 (InW)", "note": "Its defect led to a lower form of the cell. Its trapped form is shallow in r²SCAN.", "r²SCAN": 4.96, "HSE06": 4.33, "DD-PBE0": 4.08, "HISS": 4.09, "HSE06, relaxed": 4.28}, {"member": "cell 4, site 150 (In4)", "note": "Its trapped form is shallow in r²SCAN.", "r²SCAN": 4.92, "HSE06": 4.76, "DD-PBE0": 4.46, "HISS": 5.08, "HSE06, relaxed": 4.69}, {"member": "cell 4, site 154 (In2W)", "r²SCAN": 6.41, "HSE06": 6.07, "DD-PBE0": 5.8, "HISS": 6.28, "HSE06, relaxed": 5.98}, {"member": "cell 5, site 85 (In4)", "note": "Its trapped form is shallow in r²SCAN.", "r²SCAN": 4.9, "HSE06": 4.43, "DD-PBE0": 4.17, "HISS": 4.38, "HSE06, relaxed": 4.37}, {"member": "cell 5, site 91 (In4)", "note": "Its trapped form is shallow in r²SCAN.", "r²SCAN": 4.51, "HSE06": 4.03, "DD-PBE0": 3.76, "HISS": 3.88, "HSE06, relaxed": 3.98}, {"member": "cell 6, site 119 (In2W)", "r²SCAN": 6.39, "HSE06": 5.79, "DD-PBE0": 5.54, "HISS": 5.66, "HSE06, relaxed": 5.76}, {"member": "cell 6, site 130 (In3)", "r²SCAN": 4.79, "HSE06": 4.26, "DD-PBE0": 4.0, "HISS": 4.1, "HSE06, relaxed": 4.23}], "agreement": {"margin": 0.05, "all methods": {"on_each_member's_sign": {"agree": 12, "disagree": 0}, "on_each_pair's_order": {"agree": 53, "disagree": 5, "too_close_to_tell": 8}}, "HSE06 against r²SCAN": {"on_each_member's_sign": {"agree": 12, "disagree": 0}, "on_each_pair's_order": {"agree": 56, "disagree": 3, "too_close_to_tell": 7}, "mean_difference": -0.438, "mean_absolute_difference_as_percent_of_the_mean_size": 8.4, "mean_absolute_difference_in_changes_between_members_as_percent_of_their_mean_size": 18.9}, "DD-PBE0 against r²SCAN": {"on_each_member's_sign": {"agree": 12, "disagree": 0}, "on_each_pair's_order": {"agree": 56, "disagree": 3, "too_close_to_tell": 7}, "mean_difference": -0.703, "mean_absolute_difference_as_percent_of_the_mean_size": 13.5, "mean_absolute_difference_in_changes_between_members_as_percent_of_their_mean_size": 17.5}, "HISS against r²SCAN": {"on_each_member's_sign": {"agree": 12, "disagree": 0}, "on_each_pair's_order": {"agree": 53, "disagree": 5, "too_close_to_tell": 8}, "mean_difference": -0.456, "mean_absolute_difference_as_percent_of_the_mean_size": 9.3, "mean_absolute_difference_in_changes_between_members_as_percent_of_their_mean_size": 42.2}, "HSE06, relaxed against r²SCAN": {"on_each_member's_sign": {"agree": 12, "disagree": 0}, "on_each_pair's_order": {"agree": 54, "disagree": 3, "too_close_to_tell": 9}, "mean_difference": -0.495, "mean_absolute_difference_as_percent_of_the_mean_size": 9.5, "mean_absolute_difference_in_changes_between_members_as_percent_of_their_mean_size": 16.7}}}, {"quantity": "the energy of filling the same site's vacancy from H₂, from charge 0 to +1, for each H and with electrons at the conduction edge, in eV", "methods_and_checks": ["Plane-wave PAW DFT, in periodic amorphous cells of 52 to 72 metal atoms that a learned potential quenched and r²SCAN relaxed. r²SCAN found the structures, and the hybrids are single points there. DD-PBE0 has 1/ε∞ of exact exchange, and HISS is a double range-separated hybrid. \"HSE06, relaxed\" is no single point, but has each structure converged again in HSE06. At each charge DFT relaxed starting structures about the site, and for a full shell that stayed there a learned potential proposed more. The lowest form at the site was taken, which needn't be the lowest in the cell. Where hops were searched, it then settled, step by step, into any lower minimum that it reaches with its electrons kept, either over less than 0.2 eV or, if that minimum is no hop away, by a way no higher than its lowest hop. Values are for the settled form unless they say otherwise. No search was made for single electrons on one or two W ions, which r²SCAN may not hold. Only forms with the H on metal were searched, and a hydroxyl beside trapped electrons may lie lower, as one did by 1.1 eV in r²SCAN in a cell of amorphous SnO₂. Further electrons count as the defect's if a metal within 4.2 Å of the H has a good share of them, so their trap may be a new bond beside it. Some starts at −1 moved metals, an O or the H by 1 to 3 Å to make room for one, and how fast such a form arises is unknown. The learned potential followed up only the first round of those starts, and only where that gave a new or lower form. A formation energy has the Fermi level at the conduction edge, counts O from ½O₂ and H from ½H₂ at rest, and has Kumagai and Oba's correction for a charge's images. A level (q/q′) is the Fermi level at which those charges tie. Levels are counted from the same method's conduction edge in the perfect cell, with its atoms at rest, so a negative one is in the gap and a positive one in the band. A site that has no such form, as one that traps nothing, has no value. A random sample of defects was repeated, across some tens of amorphous oxides of In or Sn with various other cations. From each method's conduction edge, 136 levels lay on average 0.53 eV higher in r²SCAN than in the RPA with G₀W₀'s edge, and 0.38 higher in HSE06 (20 and 14% of G₀W₀'s gap). DD-PBE0's and HISS's differed from the RPA's by 2 and 4% of it (root mean squares), though their gaps are 19 and 23% wider. None of those was a one-electron level, or that of a hydroxyl's own search. Shallow forms may ionise in a larger cell. Nothing that this method gives for defects in this film has been checked against measurements. Against six measured amorphous oxides with Sn or Mg, HSE06's gaps were on average 31% too narrow, and HISS's and DD-PBE0's 12 and 15% off (root mean squares). What follows is of the same method in oxides of In, Ga and Zn alone. We found no measured thermodynamic level or formation energy of this defect in an amorphous film, so those and their trends with composition are unchecked. In crystalline ZnO, r²SCAN makes H on an O site a shallow donor, as is observed. Five of hydrogen's harmonic wavenumbers in crystalline ZnO and In₂O₃ were 5.3% from measured ones in r²SCAN (root mean square, with the stretches' anharmonicity taken out), which just misses our bar of 5%. This defect's two were 8% low and 5% high. HSE06's gap of amorphous InGaZnO₄ is 21% under measured ones, and DD-PBE0's and HISS's are 8 to 9% over."], "members": [{"member": "cell 1, site 107 (W3)", "note": "The bare vacancy is shallow in r²SCAN.", "r²SCAN": -1.71, "HSE06": -1.42, "DD-PBE0": -1.15, "HISS": -1.11, "HSE06, relaxed": -1.44}, {"member": "cell 2, site 102 (In4)", "note": "The bare vacancy is shallow in r²SCAN.", "HSE06": -0.6, "DD-PBE0": -0.34, "HISS": -0.58, "HSE06, relaxed": -0.54}, {"member": "cell 3, site 133 (In4)", "r²SCAN": -0.83, "HSE06": -0.53, "DD-PBE0": -0.27, "HISS": -0.24}, {"member": "cell 4, site 154 (In2W)", "note": "The bare vacancy is shallow in r²SCAN.", "r²SCAN": -2.76, "HSE06": -2.58, "DD-PBE0": -2.33, "HISS": -2.56}, {"member": "cell 6, site 130 (In3)", "note": "The bare vacancy is shallow in r²SCAN.", "r²SCAN": -0.61, "HSE06": -0.43, "DD-PBE0": -0.17, "HISS": -0.3, "HSE06, relaxed": -0.36}]}, {"quantity": "the barrier of the lowest hop found at charge +1 (the O about the H rearrange), in eV"}, {"quantity": "the energy of filling the same site's vacancy from H₂, from charge +2 to +1, for each H and with electrons at the conduction edge, in eV", "methods_and_checks": ["Plane-wave PAW DFT, in periodic amorphous cells of 52 to 72 metal atoms that a learned potential quenched and r²SCAN relaxed. r²SCAN found the structures, and the hybrids are single points there. DD-PBE0 has 1/ε∞ of exact exchange, and HISS is a double range-separated hybrid. \"HSE06, relaxed\" is no single point, but has each structure converged again in HSE06. At each charge DFT relaxed starting structures about the site, and for a full shell that stayed there a learned potential proposed more. The lowest form at the site was taken, which needn't be the lowest in the cell. Where hops were searched, it then settled, step by step, into any lower minimum that it reaches with its electrons kept, either over less than 0.2 eV or, if that minimum is no hop away, by a way no higher than its lowest hop. Values are for the settled form unless they say otherwise. No search was made for single electrons on one or two W ions, which r²SCAN may not hold. Only forms with the H on metal were searched, and a hydroxyl beside trapped electrons may lie lower, as one did by 1.1 eV in r²SCAN in a cell of amorphous SnO₂. Further electrons count as the defect's if a metal within 4.2 Å of the H has a good share of them, so their trap may be a new bond beside it. Some starts at −1 moved metals, an O or the H by 1 to 3 Å to make room for one, and how fast such a form arises is unknown. The learned potential followed up only the first round of those starts, and only where that gave a new or lower form. A formation energy has the Fermi level at the conduction edge, counts O from ½O₂ and H from ½H₂ at rest, and has Kumagai and Oba's correction for a charge's images. A level (q/q′) is the Fermi level at which those charges tie. Levels are counted from the same method's conduction edge in the perfect cell, with its atoms at rest, so a negative one is in the gap and a positive one in the band. A site that has no such form, as one that traps nothing, has no value. A random sample of defects was repeated, across some tens of amorphous oxides of In or Sn with various other cations. From each method's conduction edge, 136 levels lay on average 0.53 eV higher in r²SCAN than in the RPA with G₀W₀'s edge, and 0.38 higher in HSE06 (20 and 14% of G₀W₀'s gap). DD-PBE0's and HISS's differed from the RPA's by 2 and 4% of it (root mean squares), though their gaps are 19 and 23% wider. None of those was a one-electron level, or that of a hydroxyl's own search. Shallow forms may ionise in a larger cell. Nothing that this method gives for defects in this film has been checked against measurements. Against six measured amorphous oxides with Sn or Mg, HSE06's gaps were on average 31% too narrow, and HISS's and DD-PBE0's 12 and 15% off (root mean squares). What follows is of the same method in oxides of In, Ga and Zn alone. We found no measured thermodynamic level or formation energy of this defect in an amorphous film, so those and their trends with composition are unchecked. In crystalline ZnO, r²SCAN makes H on an O site a shallow donor, as is observed. Five of hydrogen's harmonic wavenumbers in crystalline ZnO and In₂O₃ were 5.3% from measured ones in r²SCAN (root mean square, with the stretches' anharmonicity taken out), which just misses our bar of 5%. This defect's two were 8% low and 5% high. HSE06's gap of amorphous InGaZnO₄ is 21% under measured ones, and DD-PBE0's and HISS's are 8 to 9% over."], "members": [{"member": "cell 1, site 88 (In3)", "r²SCAN": 0.28, "HSE06": 0.24, "DD-PBE0": -0.04, "HISS": -0.11, "HSE06, relaxed": 0.24}, {"member": "cell 2, site 102 (In4)", "r²SCAN": 0.65, "HSE06": 0.55, "DD-PBE0": 0.27, "HISS": 0.14, "HSE06, relaxed": 0.46}, {"member": "cell 2, site 130 (In4)", "r²SCAN": 0.51, "HSE06": 0.38, "DD-PBE0": 0.1, "HISS": -0.15}, {"member": "cell 3, site 133 (In4)", "r²SCAN": 0.1, "HSE06": -0.03, "DD-PBE0": -0.31, "HISS": -0.5, "HSE06, relaxed": -0.08}, {"member": "cell 6, site 119 (In2W)", "DD-PBE0": 0.03}, {"member": "cell 6, site 130 (In3)", "r²SCAN": 0.57, "HSE06": 0.56, "HISS": 0.17, "HSE06, relaxed": 0.51}]}, {"quantity": "the barrier of the lowest hop found at charge +1 (from H on metal to a hydroxyl), in eV"}, {"quantity": "the barrier of the lowest hop found at charge +1 (H moves among the metals), in eV"}]}